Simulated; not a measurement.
{"formula": "ScMn6Sn6", "space_group": "P6/mmm", "property": "surface energy and work function", "of": {"face": "(0 0 0 1)", "terminations": ["2 Sn, with Sn at 1.52 Å beneath it as cut", "Sn, with 3 Mn at 0.78 Å beneath it as cut"]}, "method": {"name": "r²SCAN on a slab", "program": "dft", "known_error": "In our r²SCAN tests on four faces of Fe and Ni, work functions were 0.25 to 1.0 eV too low, and Fe's mean surface energy matched measurement; other magnets' are untested."}, "notes": ["The slab was started in the crystal's magnetic order, and no other was tried at the face.", "The surface stress is rough: in our test on one face of a metal, it went from 0.8 to 1.9 N/m with the mesh and the thickness.", "The moments are sizes, for each element's outermost atoms, however deep those lie. Each is within a sphere whose radius is about 0.4 of its atom's shortest bond, so a change in that bond at the face changes the value by that alone.", "The cut breaks 26.1 Sn–Sn (3.04 to 3.58 Å) and 22.3 Mn–Sn (2.80 to 2.82 Å) bonds per nm², for the two new faces together.", "The slab's two sides differ, so its energy and stress are their means, and any pair of numbers is in the order of the terminations.", "The slab is bare and stoichiometric. A learned potential (PET-OMat) chose its cut and starting positions, from which r²SCAN relaxed it, with its middle held. A reconstruction may have been missed, and no other thickness was tried.", "The values leave out spin–orbit coupling.", "The remaining notes are on the crystal's structure and ground state.", "r²SCAN can give a metal moments that are too large, or that the real one lacks, and can choose the wrong order.", "r²SCAN's large moments on Mn made several metals' volumes over 5% too large in our tests."], "caution": "The crystal's structure or ground state is in some doubt; see the notes after the results.", "values": {"mean_surface_energy_J_per_m2": 0.8, "work_function_eV": [4.57, 4.69], "mean_tensile_surface_stress_averaged_over_directions_N_per_m": 1.3, "outer_atoms_move_out_from_slab_middle_A": [{"Sn": 0.16}, {"Sn": 0.03}], "moment_within_spheres_of_topmost_atoms_μB": [{"Mn": 3.71}, {"Mn": 3.98}], "their_moment_within_spheres_in_the_crystal_μB": [{"Mn": 3.5}, {"Mn": 3.5}]}, "structure": {"cell": {"a": 5.57, "c": 9.061}, "sites": [["Sc", "1a", 0, 0, 0], ["Mn", "6i", 0.5, 0, 0.2466], ["Sn", "2c", "1/3", "2/3", 0], ["Sn", "2d", "1/3", "2/3", 0.5], ["Sn", "2e", 0, 0, 0.3324]], "relaxed_in": "r²SCAN", "starting_structure": "a calculated one from the Materials Project", "slab": {"atoms": 52, "thickness_A": 18.1, "surface_cell": {"a": 5.58, "b": 9.63, "gamma": 90.0}}}, "ground_state": {"method": "r²SCAN", "program": "dft", "energy_above_hull_meV_per_atom": 3, "magnetic_order": "antiferromagnetic", "kind_of_order_is_decided_in_this_method": false}, "notes_on_the_results": {"notes": ["The remaining notes are on the crystal's structure and ground state.", "The magnetic order is undecided, since the lowest states are too close to rank with confidence.", "In its magnetic order, a distortion strains the crystal by up to 0.7% and shifts atoms by up to 0.03 Å, which is averaged out in the structure that is given."]}, "run_times": {"this_property": ["The learned potential PET-OMat, first guess at the structure, which DFT may not use (26 atoms): 13 s on 4 vCPUs (AMD EPYC).", "The learned potential PET-OMat, screening and relaxations of candidate slabs, 3 runs (at most 96 atoms): from 40 s (1 face) to 88 s (6 faces) on 16 vCPUs, summing to 2.9 min.", "r²SCAN relaxation in a fixed cell (52 atoms, 28 k-points, spin-polarised, cell with vacuum, 5 steps): 2.4 min on 16 vCPUs (AMD EPYC).", "r²SCAN relaxation in a fixed cell (78 atoms, 16 k-points, spin-polarised, cell with vacuum, 5 steps): 2.8 min on 32 vCPUs (AMD EPYC).", "r²SCAN single point, 2 runs (spin-polarised): 8 s (26 atoms, 480 k-points) and 9 s (52 atoms, 60 k-points, cell with vacuum) on one H100 GPU.", "r²SCAN single point (78 atoms, 36 k-points, spin-polarised, cell with vacuum): 6.3 min on 32 vCPUs (Intel Xeon).", "r²SCAN single point, 2 runs (26 atoms, spin-polarised): 2.6 min (504 k-points) and 3.8 min (480 k-points) on 16 vCPUs (AMD EPYC).", "r²SCAN relaxation in a fixed cell (52 atoms, 28 k-points, spin-polarised, cell with vacuum, 6 steps): 7.1 min on 16 vCPUs (AMD EPYC).", "r²SCAN single point (52 atoms, 60 k-points, spin-polarised, cell with vacuum): 6.2 min on 16 vCPUs (AMD EPYC).", "Together these used 12 vCPU-hours and 17 s of an H100.", "These runs were for 3 cuts of its faces together."]}}